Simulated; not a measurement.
{"material": "amorphous Zr₅₄Al₄₆ oxide", "family": "optical oxide films and glasses", "design": {"base": "Al", "second": "Zr", "second_percent": 54, "third": null, "third_percent": 0, "fourth": null, "fourth_percent": 0}, "nominal_atomic_percent": {"Al": 16.61, "O": 63.9, "Zr": 19.49}, "method": "One cell of this glass, which learned potentials quenched from the melt and DFT then relaxed. One cell's values scatter about the glass's. Springs kept the hot anions from pairing. So fast a quench leaves more disorder than a real glass has, and the composition may really crystallise or unmix. VASP then calculated the cells in r²SCAN+rVV10 at one k-point, without spin. A cell counts as relaxed if no force is over 0.15 eV/Å. A learned potential proposes how the ions follow a strain or a field, and directions in which it slides are pinned. That can leave one cell's modulus a fifth too high. The moduli are Voigt's averages, an upper bound. Neighbours are counted within 1.32 times the cation's usual distance to its three nearest anions, and their means are over the cations. The mean bond length averages each kind of bond's median. The formation energy is from the elements' crystals and molecules, whose runs had their own cutoff and k-meshes, with no correction. The electrons' responses are plain r²SCAN's. The spectrum is of independent electrons on a finer mesh, with the empty bands raised by HSE06's shift. Tauc's line is fitted where α is 30,000 to 200,000 per cm, and no gap is given where it ends well below the cells' lowest transitions. The index is at 633 nm, from ε∞ in a finite field, with that spectrum's dispersion.", "check_against_measurements": {"summary": "Against measurements on dense films and bulk glasses of oxides and oxynitrides, this method's mean error, and its root-mean-square error in a change, were: density 1% low and 5% (45 cases); Young's modulus 18% low and 21% (29 cases); index 1% high and 3% (34 cases); dielectric constant κ 3% low and 37% (76 cases); Tauc gap 13% low and 23% (31 cases, and 1 with no value). Over amorphous materials of all sorts, they were 1% high and 2% for 50 bond lengths, and 1% high and 13% for 53 coordination numbers. No formation energy or thermal conductivity was compared.", "properties": {"density": {"bar": "met", "least_change_taken_as_resolved": "12%"}, "Young's modulus": {"bar": "missed, with an error in a change of 21% (23% among films), against a bar of 11% and 64% for predicting no change", "least_change_taken_as_resolved": "26%"}, "refractive index": {"bar": "missed, with an error in a change of 4.1% among films, against a bar of 3.5% and 19% for predicting no change", "least_change_taken_as_resolved": "7%"}, "dielectric constant κ": {"bar": "missed, with an error in a change of 37% (45% among films), against a bar of 15% and 90% for predicting no change", "least_change_taken_as_resolved": "57%"}, "Tauc gap": {"bar": "missed, with an error in a change of 23%, against a bar of 9% and 39% for predicting no change", "least_change_taken_as_resolved": "26%"}, "mean bond length": {"bar": "missed, with an error in a change of 2.7% among films, against a bar of 2% and 22% for predicting no change", "least_change_taken_as_resolved": "4%"}, "mean coordination number": {"bar": "missed, with an error in a change of 13% (15% among films), against a bar of 10% and 69% for predicting no change", "least_change_taken_as_resolved": "17%"}}}, "known_limit": "In the comparison with measurements, five of nine films with much La or Zr had a calculated κ of 1.6 to 1.8 times the measured one, though two of LaLuO₃ had a third too little. So a rise in κ that comes from adding either may not be real.", "atoms_in_the_cell": {"Al": 16, "O": 62, "Zr": 19}, "density_g_per_cm3": 4.466, "youngs_modulus_gpa": 133.578, "mean_coordination": 5.543, "mean_bond_length_angstrom": 2.008, "formation_energy_ev_per_atom": -3.454, "bulk_modulus_gpa": 130.275, "shear_modulus_gpa": 50.251, "failures": [], "structure_from_the_learned_potential": {"cubic_cell_side_angstrom": 10.557, "positions_angstrom": {"Al": [[3.115, 7.488, 5.472], [7.492, 0.673, 2.946], [9.049, 3.063, 9.311], [8.502, 2.114, 5.693], [3.854, 3.183, 8.571], [0.428, 9.178, 5.827], [3.928, 6.941, 1.133], [1.61, 2.833, 3.073], [9.939, 0.09, 8.386], [7.928, 5.327, 4.649], [0.758, 2.845, 7.273], [6.444, 6.344, 2.036], [4.65, 9.254, 6.433], [2.541, 0.397, 4.607], [10.165, 0.64, 3.744], [9.728, 0.375, 0.802]], "O": [[1.026, 0.565, 0.709], [9.419, 8.736, 5.131], [5.145, 7.591, 2.289], [7.079, 1.783, 6.703], [0.051, 7.056, 2.895], [6.89, 5.831, 6.291], [3.131, 1.774, 9.503], [6.748, 8.461, 9.356], [5.656, 3.063, 8.827], [5.37, 2.63, 1.428], [2.288, 8.009, 1.253], [2.436, 2.637, 1.55], [4.145, 7.319, 9.948], [6.425, 9.163, 6.377], [4.188, 4.665, 7.424], [2.931, 5.827, 5.208], [0.415, 4.361, 1.102], [0.174, 3.71, 8.859], [8.396, 4.162, 8.014], [1.549, 4.37, 3.809], [10.534, 2.178, 2.973], [9.881, 2.169, 0.331], [10.136, 6.614, 10.256], [10.073, 2.023, 6.374], [8.749, 7.12, 8.159], [2.6, 2.579, 7.169], [8.567, 0.903, 4.392], [9.497, 6.111, 5.983], [7.178, 9.45, 3.091], [7.914, 7.258, 1.402], [2.484, 2.106, 4.42], [0.851, 10.503, 4.724], [7.931, 0.539, 1.164], [1.394, 7.794, 5.35], [6.171, 0.481, 9.747], [9.873, 10.024, 2.434], [6.814, 5.015, 3.154], [5.134, 3.247, 5.544], [8.037, 3.722, 0.137], [4.617, 9.898, 1.107], [0.841, 4.473, 6.425], [2.868, 9.672, 9.623], [5.793, 0.948, 3.55], [0.748, 1.339, 8.632], [1.422, 6.383, 8.294], [4.772, 10.257, 7.926], [3.209, 10.386, 6.102], [3.803, 7.769, 7.111], [0.75, 9.78, 7.442], [2.765, 5.68, 1.56], [3.106, 10.283, 3.104], [9.44, 4.862, 3.637], [3.067, 4.307, 9.785], [5.296, 5.556, 0.933], [4.351, 8.535, 4.758], [9.669, 9.697, 10.021], [4.138, 3.955, 3.314], [8.559, 1.381, 8.879], [7.671, 3.604, 5.177], [7.716, 7.104, 4.293], [7.671, 2.49, 2.55], [8.656, 9.714, 7.512]], "Zr": [[6.976, 0.208, 7.865], [0.587, 5.787, 4.75], [6.807, 2.051, 0.249], [4.985, 9.31, 9.761], [1.314, 2.568, 10.391], [0.859, 6.352, 1.217], [7.958, 7.798, 6.347], [2.524, 9.948, 1.118], [6.488, 3.967, 7.08], [5.919, 3.108, 3.631], [3.319, 6.23, 8.436], [8.58, 7.965, 10.004], [5.119, 9.514, 3.113], [3.96, 4.045, 1.198], [8.853, 8.242, 3.128], [10.13, 5.588, 7.926], [3.218, 3.875, 5.382], [9.24, 3.647, 1.984], [2.528, 0.336, 8.068]]}}, "structure_relaxed_by_dft": {"cubic_cell_side_angstrom": 10.549, "positions_angstrom": {"Al": [[3.111, 7.476, 5.48], [7.484, 0.718, 2.955], [9.062, 3.069, 9.33], [8.505, 2.129, 5.67], [3.856, 3.143, 8.577], [0.416, 9.155, 5.816], [3.932, 6.92, 1.153], [1.594, 2.865, 3.053], [9.901, 0.107, 8.372], [7.959, 5.356, 4.652], [0.762, 2.836, 7.27], [6.448, 6.349, 2.058], [4.632, 9.269, 6.403], [2.532, 0.407, 4.58], [10.16, 0.636, 3.739], [9.706, 0.411, 0.797]], "O": [[1.023, 0.569, 0.697], [9.405, 8.712, 5.136], [5.141, 7.579, 2.309], [7.07, 1.828, 6.672], [0.06, 7.077, 2.9], [6.859, 5.863, 6.315], [3.137, 1.729, 9.5], [6.693, 8.262, 9.307], [5.662, 2.929, 8.854], [5.44, 2.632, 1.428], [2.304, 7.999, 1.283], [2.457, 2.619, 1.562], [4.102, 7.27, 9.953], [6.404, 9.203, 6.319], [4.286, 4.631, 7.496], [2.969, 5.808, 5.296], [0.443, 4.346, 1.121], [0.183, 3.714, 8.844], [8.377, 4.196, 8.065], [1.569, 4.411, 3.779], [10.53, 2.17, 2.963], [9.902, 2.193, 0.298], [10.109, 6.639, 10.287], [10.065, 2.021, 6.37], [8.822, 7.149, 8.109], [2.61, 2.592, 7.178], [8.573, 0.858, 4.424], [9.43, 6.054, 5.927], [7.173, 9.48, 3.02], [7.9, 7.262, 1.409], [2.431, 2.12, 4.423], [0.855, 10.462, 4.698], [7.932, 0.704, 1.178], [1.384, 7.76, 5.368], [6.258, 0.316, 9.728], [9.842, 10.033, 2.416], [6.791, 5.032, 3.194], [5.13, 3.24, 5.563], [8.013, 3.679, 0.163], [4.623, 9.845, 1.07], [0.818, 4.458, 6.403], [2.861, 9.629, 9.598], [5.783, 0.965, 3.565], [0.739, 1.343, 8.611], [1.423, 6.334, 8.309], [4.766, 10.257, 7.908], [3.201, 10.407, 6.083], [3.795, 7.791, 7.121], [0.72, 9.769, 7.432], [2.778, 5.653, 1.555], [3.121, 10.316, 3.073], [9.431, 4.886, 3.59], [3.066, 4.253, 9.791], [5.309, 5.55, 0.949], [4.317, 8.536, 4.742], [9.609, 9.731, 10.007], [4.135, 3.946, 3.319], [8.525, 1.417, 8.85], [7.691, 3.658, 5.232], [7.673, 7.13, 4.281], [7.736, 2.544, 2.768], [8.613, 9.716, 7.508]], "Zr": [[6.941, 0.235, 7.793], [0.555, 5.791, 4.72], [6.717, 2.045, 0.075], [4.981, 9.228, 9.707], [1.342, 2.578, 10.385], [0.871, 6.342, 1.227], [7.918, 7.8, 6.338], [2.523, 9.941, 1.102], [6.486, 4.0, 7.076], [5.94, 3.124, 3.668], [3.326, 6.206, 8.421], [8.565, 7.958, 9.964], [5.119, 9.518, 3.089], [3.985, 4.026, 1.225], [8.838, 8.25, 3.113], [10.119, 5.562, 7.884], [3.213, 3.857, 5.368], [9.212, 3.621, 1.97], [2.508, 0.305, 8.058]]}}, "run_times": ["melt and quench on the learned potential PET-MAD-S 1.6 (with VASP's single points, to correct its pressure), 6 runs (97 atoms): 4,286 to 7,092 s each on 4 vCPUs (AMD EPYC, Intel Xeon).", "r²SCAN+rVV10 relaxation in VASP, 6 runs (97 atoms): 200 to 1,588 s each on 16 vCPUs (AMD EPYC, Intel Xeon).", "r²SCAN response to a field in VASP, 4 runs (97 atoms): 1,080 to 1,929 s each on 16 vCPUs (AMD EPYC).", "r²SCAN+rVV10 force constants in VASP, 4 runs (97 atoms): 284 to 438 s each on 16 vCPUs (AMD EPYC, Intel Xeon).", "r²SCAN+rVV10 elastic constants in VASP, 6 runs (97 atoms): 535 to 1,001 s each on 16 vCPUs (AMD EPYC, Intel Xeon).", "HSE06 levels in VASP, 4 runs (97 atoms): 205 to 283 s each on 16 vCPUs (AMD EPYC).", "r²SCAN optical spectrum in VASP, 4 runs (97 atoms): 472 to 980 s each on 16 vCPUs (AMD EPYC, Intel Xeon)."]}